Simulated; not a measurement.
{"formula": "Mg3ZnO4", "space_group": "Pmmm", "property": "phonon spectrum", "method": {"name": "harmonic phonons by finite displacements in r²SCAN", "program": "The DFT code for the forces and phonopy 4.13 for the interpolation, with our own scripts for the force constants and sums", "known_error": "In our tests of r²SCAN on insulators without moments, the highest optical frequency at Γ, without any longitudinal shift, was typically 1.3% from the measured one (91 crystals) and the entropy at 298 K 1.2% (62), with nine in ten within about 6 and 4%, but one soft polar mode was 30% too low."}, "notes": ["The force constants are from frozen waves at 18 distinct wavevectors, on a superlattice that is at least 11 Å across.", "The LO–TO splitting is from Born charges and ε∞ found by perturbation theory with r²SCAN.", "The optical frequencies at Γ are without the shift of the longitudinal modes.", "The sums over the modes are given whether or not the crystal survives to each temperature, and leave out anharmonicity and thermal expansion.", "An instability between the calculated wavevectors could be missed, as could a weak one to a uniform strain.", "The Debye temperature is that of a Debye spectrum with the same mean frequency, and can lie far from the usual one, which rests on the sound waves.", "The dispersion's lines are in the reciprocal axes of the conventional cell, and run from Γ up to the wave that doubles the primitive cell. A point with * is interpolated, which is least sure for the lowest branches, and can make a real mode imaginary. At ζ = 0 the longitudinal modes have their shift for that direction.", "Wavevectors q are in the reciprocal axes of the conventional cell.", "The remaining notes are on the crystal's structure and ground state.", "The gap in r²SCAN is typically 20 to 30% too narrow, by our tests."], "structure": {"cell": {"a": 2.988, "b": 4.219, "c": 5.968}, "sites": [["Mg", "1a", 0, 0, 0], ["Mg", "2t", 0.5, 0.5, 0.2501], ["Zn", "1c", 0, 0, 0.5], ["O", "1e", 0, 0.5, 0], ["O", "1g", 0, 0.5, 0.5], ["O", "2s", 0.5, 0, 0.2447]], "relaxed_in": "r²SCAN", "starting_structure": "a calculated one from the Alexandria database"}, "values": {"has_imaginary_modes": false, "highest_frequency_cm-1": 687, "optical_frequencies_at_gamma_cm-1": [152, 208, 217, 255, 279, 308, 337, 337, 353, 364, 382, 390, 402, 408, 433, 434, 443, 445, 536, 556, 585], "highest_longitudinal_frequency_at_gamma_cm-1": 687, "frequencies_at_zone_boundary_cm-1": {"q = (0, 0, 1/2)": [103, 125, 129, 163, 187, 210, 251, 289, 294, 314, 348, 375, 381, 390, 390, 395, 401, 408, 478, 485, 503, 517, 630, 677], "q = (0, 1/2, 0)": [123, 148, 193, 208, 208, 241, 246, 267, 298, 300, 325, 338, 350, 350, 387, 402, 407, 408, 482, 495, 560, 577, 585, 619], "q = (0, 1/2, 1/2)": [124, 169, 182, 226, 227, 228, 239, 249, 341, 349, 354, 356, 377, 379, 381, 385, 387, 390, 404, 420, 576, 600, 613, 622], "q = (1/2, 0, 0)": [150, 163, 197, 255, 272, 277, 305, 308, 338, 340, 348, 400, 408, 417, 423, 432, 433, 433, 444, 451, 528, 536, 567, 585], "q = (1/2, 1/2, 0)": [156, 187, 190, 267, 303, 305, 311, 316, 329, 347, 348, 350, 371, 372, 426, 440, 482, 485, 488, 490, 499, 515, 561, 577], "q = (1/2, 0, 1/2)": [156, 164, 205, 281, 288, 292, 294, 306, 323, 378, 398, 400, 411, 417, 420, 424, 425, 437, 439, 449, 518, 538, 556, 558], "q = (1/2, 1/2, 1/2)": [165, 186, 189, 283, 285, 311, 322, 323, 355, 373, 376, 382, 383, 413, 415, 422, 424, 452, 476, 482, 525, 538, 543, 554]}, "dispersion_cm-1": {"(ζ, 0, 0)": {"ζ = 0": [0, 0, 0, 165, 208, 217, 255, 279, 308, 337, 337, 358, 364, 390, 402, 408, 433, 434, 443, 445, 536, 556, 585, 679], "ζ = 1/8*": [60, 76, 114, 187, 210, 215, 266, 303, 305, 337, 362, 366, 377, 388, 398, 405, 424, 442, 443, 449, 530, 549, 572, 673], "ζ = 1/4": [114, 136, 170, 216, 223, 263, 280, 293, 341, 352, 363, 383, 395, 400, 403, 407, 417, 438, 438, 481, 510, 536, 548, 655], "ζ = 3/8*": [145, 160, 191, 231, 262, 281, 282, 329, 340, 342, 368, 376, 394, 409, 422, 429, 433, 434, 434, 481, 513, 534, 542, 621], "ζ = 1/2": [150, 163, 197, 255, 272, 277, 305, 308, 338, 340, 348, 400, 408, 417, 423, 432, 433, 433, 444, 451, 528, 536, 567, 585]}, "(0, ζ, 0)": {"ζ = 0": [0, 0, 0, 152, 217, 217, 255, 279, 308, 337, 337, 353, 382, 390, 394, 408, 433, 434, 443, 445, 535, 556, 585, 676], "ζ = 1/8*": [54, 54, 79, 155, 213, 218, 256, 276, 291, 336, 353, 353, 378, 383, 399, 413, 427, 431, 434, 447, 536, 560, 586, 671], "ζ = 1/4": [96, 102, 149, 166, 205, 225, 261, 268, 271, 332, 352, 354, 369, 387, 392, 394, 418, 425, 439, 469, 542, 565, 587, 657], "ζ = 3/8*": [118, 136, 186, 190, 204, 254, 255, 257, 265, 324, 327, 350, 362, 363, 381, 394, 413, 416, 468, 487, 562, 564, 584, 636], "ζ = 1/2": [123, 148, 193, 208, 208, 241, 246, 267, 298, 300, 325, 338, 350, 350, 387, 402, 407, 408, 482, 495, 560, 577, 585, 619]}, "(0, 0, ζ)": {"ζ = 0": [0, 0, 0, 152, 208, 223, 255, 279, 308, 337, 353, 355, 364, 382, 402, 408, 433, 434, 443, 445, 536, 550, 585, 687], "ζ = 1/8*": [30, 39, 61, 150, 205, 229, 245, 283, 305, 339, 349, 358, 367, 381, 401, 405, 428, 432, 437, 462, 535, 538, 595, 686], "ζ = 1/4*": [59, 76, 118, 146, 194, 228, 242, 287, 300, 334, 343, 369, 373, 380, 398, 400, 415, 426, 448, 479, 520, 530, 612, 683], "ζ = 3/8*": [86, 109, 135, 165, 177, 215, 252, 289, 296, 319, 346, 376, 381, 386, 387, 397, 404, 416, 463, 494, 501, 523, 625, 679], "ζ = 1/2": [103, 125, 129, 163, 187, 210, 251, 289, 294, 314, 348, 375, 381, 390, 390, 395, 401, 408, 478, 485, 503, 517, 630, 677]}}, "density_of_states": {"bin_width_cm-1": 40, "percent_of_modes": [0, 0, 1, 5, 7, 4, 7, 8, 9, 18, 15, 7, 3, 6, 4, 3, 1, 0]}, "mean_frequency_cm-1": 367, "mean_frequency_by_element_cm-1": {"Mg": 344, "Zn": 184, "O": 431}, "debye_temperature_of_the_mean_frequency_K": 705, "widest_gap_cm-1": 0, "zero_point_energy_meV_per_atom": 68.3, "vibrational_free_energy_meV_per_atom": {"50 K": 68, "100 K": 68, "200 K": 62, "298 K": 49, "600 K": -26, "1000 K": -181}, "vibrational_entropy_J_per_K_mol_atoms": {"50 K": 0.3, "100 K": 2.3, "200 K": 9.0, "298 K": 15.8, "600 K": 30.8, "1000 K": 43.0}, "isochoric_heat_capacity_J_per_K_mol_atoms": {"50 K": 1.0, "100 K": 5.4, "200 K": 14.5, "298 K": 19.1, "600 K": 23.2, "1000 K": 24.3}, "isochoric_specific_heat_at_298_K_J_per_g_K": 0.754, "mean_on_site_force_constant_N_per_m": {"Mg": 184, "Zn": 152, "O": 185}, "rms_displacement_along_one_axis_at_298_K_Å": {"Mg": 0.065, "Zn": 0.068, "O": 0.065}, "rms_displacement_along_one_axis_at_0_K_Å": {"Mg": 0.047, "Zn": 0.04, "O": 0.052}, "rms_displacement_by_axis_at_298_K_Å": {"Mg": {"a": 0.064, "b": 0.065, "c": 0.065}, "Zn": {"a": 0.07, "b": 0.065, "c": 0.068}, "O": {"a": 0.065, "b": 0.065, "c": 0.065}}}, "ground_state": {"method": "r²SCAN", "program": "dft", "energy_above_hull_meV_per_atom": 23, "magnetic_order": "none"}, "notes_on_the_results": {"notes": ["The zone's boundary is listed only where a wave doubles the cell. The softest mode there has 84% of its kinetic energy on Zn, and moves the atoms mostly along a. Zn moves furthest.", "The spectrum has no gap wider than 6 cm⁻¹."]}, "run_times": {"this_property": ["r²SCAN single point, 44 runs: from 10 s (8 atoms, 128 k-points) to 31 s (16 atoms, 64 k-points) on 4 vCPUs (AMD EPYC), summing to 12 min.", "r²SCAN single point, 44 runs (32 atoms, 32 k-points): 8 to 16 s each on 16 vCPUs (AMD EPYC), summing to 7.7 min.", "r²SCAN DFPT permittivity and Born charges with their ground state (8 atoms, 120 k-points, further k-points of its own for the field's response): 16 s on 4 vCPUs (AMD EPYC).", "phonopy, phonon spectrum and thermal properties from given force constants (8 atoms): 3 s on 4 vCPUs (AMD EPYC).", "phonopy, phonon density of states from given force constants (8 atoms): 2 s on 4 vCPUs (AMD EPYC).", "phonopy, phonon dispersion from given force constants (8 atoms): 2 s on 4 vCPUs (AMD EPYC).", "Together these used 2.9 vCPU-hours."]}}